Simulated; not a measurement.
{"formula": "CsWF7", "space_group": "Pa-3", "property": "relaxed structure and formation energy", "method": {"name": "r²SCAN", "program": "dft", "known_error": "On oxides and halides in our tests, it missed measured formation enthalpies by 0.07 eV per atom and volumes by 1% on average. Its competing phases and elements may have used any of our builds. Put on one zero, their energies agreed within 0.13 meV per atom in nine of ten, but about one magnetic run in fifty ended in another state."}, "notes": ["A learned potential took the relaxation's first steps, and DFT finished it. No distortion of lower symmetry was looked for, except any that an order of spins or orbitals brings, so the crystal may be unstable against one.", "The values with spin–orbit coupling rest on a further run, with no atom moved. All the others leave it out.", "The hull is built from a list of measured and predicted phases of these elements, in the same method. Most of those were relaxed by a learned potential and then loosely by DFT, which in a few left the potential's cell as it was.", "In our tests the cohesive energies of 22 transition metals missed by 0.4 eV per atom on average, and a compound carries its elements' errors in proportion.", "A label such as Cs1 counts that element's sites, in the structure's order.", "The formation energy is relative to bcc Cs, bcc W and F₂ molecules.", "Our list of phases has no other structure of this formula, so none was compared.", "The gap of a halide in r²SCAN is typically 25 to 35% too narrow, by our tests."], "structure": {"cell": {"a": 10.633}, "sites": [["Cs", "4a", 0, 0, 0], ["Cs", "4b", 0.5, 0.5, 0.5], ["W", "8c", 0.223, 0.223, 0.223], ["F", "8c", 0.3251, 0.3251, 0.3251], ["F", "24d", 0.0685, 0.1364, 0.2552], ["F", "24d", 0.1162, 0.1441, 0.7683]], "relaxed_in": "r²SCAN", "before_relaxation": {"source": "a calculated one from the Materials Project", "space_group": "Pa-3", "cell": {"a": 10.568}, "sites": [["Cs", "4a", 0, 0, 0], ["Cs", "4b", 0.5, 0.5, 0.5], ["W", "8c", 0.2235, 0.2235, 0.2235], ["F", "8c", 0.3271, 0.3271, 0.3271], ["F", "24d", 0.0668, 0.1365, 0.2559], ["F", "24d", 0.1158, 0.1412, 0.7688]]}}, "values": {"formation_energy_eV_per_atom": -3.022, "energy_above_hull_meV_per_atom": 0, "cohesive_energy_eV_per_atom": 4.67, "band_gap_eV": 4.98, "gap_is_direct": false, "least_direct_gap_eV": 4.99, "density_g_per_cm3": 4.97, "volume_Å3_per_atom": 16.7, "magnetic_order": "none", "formation_energy_with_spin_orbit_eV_per_atom": -3.015, "band_gap_with_spin_orbit_eV": 4.88, "least_direct_gap_with_spin_orbit_eV": 4.9, "dimensions_of_bonding": 3, "is_polar": false, "nearest_neighbours_Å": {"W–F": 1.88, "Cs–F": 3.07}, "neighbours": {"Cs1": "12 F (6 at 3.15 and 6 at 3.16 Å) [distorted CsF₁₂ cuboctahedron]", "Cs2": "14 F (6 at 3.07, 2 at 3.22 and 6 at 3.47 Å)", "W": "7 F (4 at 1.88 and 3 at 1.91 Å)", "F1": "1 W at 1.88 Å and 1 Cs at 3.22 Å", "F2": "1 W at 1.91 Å and 2 Cs at 3.07 and 3.16 Å", "F3": "1 W at 1.88 Å and 2 Cs at 3.15 and 3.47 Å"}, "lowest_mixture_of_other_formulas": [{"formula": "WF6", "space_group": "Pnma", "share_of_atoms": 0.583, "formation_energy_eV_per_atom": -2.892, "structure_is_from": "the Materials Project"}, {"formula": "Cs4WF10", "space_group": "I4", "share_of_atoms": 0.417, "formation_energy_eV_per_atom": -2.976, "structure_is_by_analogy": true}], "energy_above_that_mixture_meV_per_atom": -96}, "notes_on_the_results": {"notes": ["The relaxed crystal is itself among the listed phases, one from the Materials Project, and the Materials Project or the COD lists a sample in its space group.", "No moments survive from a start with parallel spins.", "The band gap is indirect, from R to Γ. The least direct gap lies at Γ."]}, "run_times": {"relaxation_and_ground_state": ["The learned potential PET-MAD, first guess at the structure, which DFT may not use (72 atoms): 15 s on 4 vCPUs (AMD EPYC).", "r²SCAN single point, 2 runs (72 atoms): 17 s (32 k-points) and 31 s (3×3×3 k-mesh, spin-polarised) on 16 vCPUs (Intel Xeon).", "r²SCAN single point (72 atoms, 2×2×2 k-mesh): 32 s on 4 vCPUs (Intel Xeon).", "r²SCAN relaxation (72 atoms, 3×3×3 k-mesh, 5 steps): 22 s on 16 vCPUs (Intel Xeon).", "r²SCAN single point with band energies, 2 runs (72 atoms, 3×3×3 k-mesh): 25 s (bands at 4 k-points) and 51 s (bands at 18 k-points) on 16 vCPUs (Intel Xeon).", "r²SCAN+SOC single point with band energies (72 atoms, 2×2×2 k-mesh, bands at 9 k-points): 70 s on 16 vCPUs (Intel Xeon).", "Together these used 61 vCPU-minutes."]}}